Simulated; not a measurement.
{"formula": "BaSi2O5", "space_group": "C2/c", "property": "band gap under pressure", "method": {"name": "r²SCAN, from cells of slightly less and more volume with the shape and atoms relaxed, at 0 K", "program": "dft", "known_error": "In our tests of r²SCAN on nine mostly stiff crystals without moments, the gap's dE/d ln V was on average 1.0 eV from the measured one and its dE/dP 7 meV per GPa, though a soft crystal's error per GPa can be many times that."}, "notes": ["The remaining notes are on the crystal's structure and ground state.", "The gap in r²SCAN is typically 20 to 30% too narrow, by our tests."], "structure": {"cell": {"a": 23.231, "b": 4.657, "c": 13.655, "beta": 97.53}, "sites": [["Ba", "4a", 0, 0, 0], ["Ba", "8f", 0.1638, 0.4523, 0.4362], ["Si", "8f", 0.0664, 0.1069, 0.7711], ["Si", "8f", 0.1022, 0.4116, 0.1504], ["Si", "8f", 0.237, 0.3758, 0.1795], ["O", "4e", 0, 0.77, 0.25], ["O", "8f", 0.0705, 0.4665, 0.5498], ["O", "8f", 0.0693, 0.1217, 0.1807], ["O", "8f", 0.0864, 0.0064, 0.3789], ["O", "8f", 0.1077, 0.3792, 0.7476], ["O", "8f", 0.1687, 0.322, 0.1355], ["O", "8f", 0.2297, 0.0072, 0.9061], ["O", "8f", 0.2369, 0.4354, 0.7806]], "relaxed_in": "r²SCAN", "starting_structure": "a measured one from the Crystallography Open Database"}, "values": {"gap_slope_with_pressure_meV_per_GPa": 67.5, "gap_slope_with_log_volume_eV": -3.74, "least_direct_gap_slope_with_log_volume_eV": -3.74, "hydrostatic_bulk_modulus_GPa": 55.4}, "ground_state": {"method": "r²SCAN", "program": "dft", "energy_above_hull_meV_per_atom": 0, "band_gap_eV": 5.47, "magnetic_order": "none"}, "notes_on_the_results": {"notes": ["With 2% less and more volume (steps of 0.02 in ln V), and the shape and atoms relaxed, the pressure changes by +1.14 and −1.08 GPa, which is a bulk modulus of 55.4 GPa. Each 1% of volume changes a by 0.28%, b by 0.45% and c by 0.26%, and the angles too.", "The r²SCAN gap changes by +75 meV when squeezed and by −75 meV when stretched, so dE/d ln V is −3.74 eV and dE/dP is 67.5 meV per GPa.", "The gap stays direct, so the least direct gap has nearly the same slope."]}, "run_times": {"this_property": ["r²SCAN relaxation in a fixed cell, 7 runs (48 atoms, 60 k-points): from 36 s (2 steps) to 75 s (6 steps) on 16 vCPUs (AMD EPYC), summing to 6.7 min.", "r²SCAN single point with band energies, 3 runs (48 atoms, 15 k-points): from 21 s (bands at 22 k-points) to 25 s (bands at 31 k-points) on 16 vCPUs (AMD EPYC), summing to 70 s.", "Together these used 2.1 vCPU-hours."]}}